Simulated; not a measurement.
{"formula": "FeNiIr2", "space_group": "I-4m2", "property": "electric field gradients and quadrupole couplings", "method": {"name": "r²SCAN", "program": "our DFT code", "known_error": "These runs use our DFT code's usual PAW data, as the ground state did."}, "notes": ["The gradients are for atoms at rest. Vzz is the tensor's principal value of largest size. A coupling is the size of eQVzz/h, for the isotope's tabulated quadrupole moment Q (Stone, IAEA, INDC(NDS)-0833, 2021). A site's number counts its element's sites in the structure's order.", "Spin–orbit coupling is left out, which can move the gradients at and beside Ir. In our tests it moved some heavy elements' by next to nothing, and Bi's in Bi₂Se₃ by over half.", "The gradients are those of the magnetic state, whose order, uneven filling of the orbitals or slight distortion can give a site a gradient or an asymmetry that the structure's symmetry forbids. Where it makes a site's atoms differ, the largest is given. An NQR line leaves out the hyperfine field of that order, which would split it.", "The remaining notes are on the crystal's structure and ground state.", "r²SCAN puts the magnetic metals Cr, Fe and Co too low in energy beside many of their compounds, so one that has been made can seem unstable, most of all where that element is among its competing phases.", "r²SCAN can give a metal moments that are too large, or that the real one lacks, and can choose the wrong order."], "caution": "Some of these results are doubtful; see the notes after them.", "values": {"sites": {"Fe": {"Vzz_1e21_V_per_m2": -0.26, "asymmetry": 0.0}, "Ni": {"Vzz_1e21_V_per_m2": 0.77, "asymmetry": 0.0, "isotope": "61Ni", "quadrupole_coupling_size_MHz": 3.0, "highest_NQR_line_MHz": 1.5}, "Ir1": {"Vzz_1e21_V_per_m2": -5.04, "asymmetry": 0.0, "Vzz_axis": "along c", "isotope": "191Ir", "quadrupole_coupling_size_MHz": 99.5, "highest_NQR_line_MHz": 49.7}, "Ir2": {"Vzz_1e21_V_per_m2": -5.85, "asymmetry": 0.0, "Vzz_axis": "along c", "isotope": "191Ir", "quadrupole_coupling_size_MHz": 115, "highest_NQR_line_MHz": 57.7}}}, "structure": {"cell": {"a": 3.7, "c": 7.529}, "sites": [["Fe", "2a", 0, 0, 0], ["Ni", "2c", 0, 0.5, 0.25], ["Ir", "2b", 0, 0, 0.5], ["Ir", "2d", 0, 0.5, 0.75]], "relaxed_in": "r²SCAN", "starting_structure": "a calculated one from the Alexandria database"}, "ground_state": {"method": "r²SCAN", "program": "our DFT code", "energy_above_hull_meV_per_atom": 52, "magnetic_order": "ferromagnetic"}, "notes_on_the_results": {"notes": ["By Löwdin's projections in our DFT code, Ir1's d orbitals hold 8.00 electrons, and dxy + dx²−y² − (dxz + dyz)/2 − dz² is +0.08, with z along the axis of Vzz; Ir2's d orbitals hold 8.01 electrons, and dxy + dx²−y² − (dxz + dyz)/2 − dz² is +0.07, with z along the axis of Vzz. These counts move charge from anions to cations, so they compare only between sites with like neighbours, and to about 0.03 electron. A positive imbalance makes Vzz more positive, but uneven p orbitals, which aren't counted, often outweigh it.", "The gradient at Ir1 and Ir2 is less sure than the known error says.", "The gradient at Ni is less sure than the known error says. In our repeats of gradients over 0.3 × 10²¹ V/m² that passed our other checks, our DFT code's and VASP's sizes differed by over a quarter at 17 of 48 sites of Ni, against 4% of the sites of most other elements.", "At Fe and Ni, a coarser mesh of k-points may change the gradient by up to a quarter, or by 0.04 × 10²¹ V/m² where it is small."]}, "run_times": {"this_property": ["Our DFT code, r²SCAN single point with electric field gradients (4 atoms, 21,296 k-points, spin-polarised): 56 s on 16 vCPUs (Intel Xeon).", "Our DFT code, r²SCAN single point with electric field gradients on a coarser k-mesh as a check (4 atoms, 7,776 k-points, spin-polarised): 2.2 min on 4 vCPUs (Intel Xeon).", "Our DFT code, r²SCAN single point (4 atoms, 4,800 k-points, spin-polarised): 73 s on 4 vCPUs (AMD EPYC).", "Together these used 29 vCPU-minutes."]}}